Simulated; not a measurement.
{"material": "amorphous Si₈₀Mg₂₀ oxynitride with 80% N", "nominal_atomic_percent": {"Mg": 8.75, "N": 45.0, "O": 11.25, "Si": 35.0}, "how_its_cells_were_made": "The learned potential PET-MAD-S 1.6 cooled 6 melts of about 100 atoms (starting temperature 3600 to 4200 K) at 79 to 91 K/ps, with its pressure corrected to DFT's, to 45% of their starting temperature, and then to 300 K in a few ps. VASP, in r²SCAN+rVV10 without spin, then relaxed each glass's atoms and volume at 0 K. Springs kept the hot anions from pairing. So fast a quench leaves more disorder than a real glass has, and the composition may really crystallise or unmix.", "cell": "Number 5 of 6. One cell's values scatter about the glass's.", "atoms_in_the_cell": {"Mg": 9, "N": 44, "O": 11, "Si": 34}, "structure": {"method": "A learned potential's quench, last relaxed in r²SCAN+rVV10 by our DFT code.", "cubic_cell_side_angstrom": 10.354, "positions_angstrom": {"Mg": [[2.06, 2.56, 6.36], [1.74, 2.08, 3.32], [0.97, 8.52, 7.53], [7.58, 5.44, 2.37], [5.48, 0.86, 6.44], [6.33, 2.97, 3.34], [10.26, 0.14, 9.94], [4.92, 5.98, 8.18], [2.85, 6.71, 5.39]], "N": [[4.37, 2.61, 3.61], [9.84, 4.66, 5.35], [8.5, 2.26, 5.08], [2.46, 9.36, 8.69], [6.55, 3.64, 1.37], [5.52, 2.65, 8.21], [1.41, 0.09, 1.01], [3.72, 8.52, 5.57], [4.8, 8.01, 3.01], [2.59, 0.44, 4.18], [3.2, 8.34, 0.93], [8.51, 6.49, 7.11], [5.39, 0.02, 4.57], [7.37, 8.99, 9.02], [9.22, 6.69, 9.9], [1.11, 6.55, 6.61], [7.19, 4.69, 4.29], [0.8, 7.41, 1.04], [7.7, 0.99, 7.61], [6.99, 5.0, 9.19], [1.92, 6.61, 9.16], [5.22, 0.03, 8.52], [7.28, 1.15, 10.33], [8.02, 3.61, 7.06], [4.4, 4.55, 9.8], [0.91, 8.65, 3.17], [2.25, 3.82, 8.11], [5.95, 9.11, 0.65], [4.63, 7.66, 9.04], [2.11, 3.77, 4.53], [3.17, 5.41, 2.24], [4.59, 5.5, 4.16], [10.26, 3.19, 2.97], [0.12, 2.21, 7.2], [9.0, 9.35, 0.87], [0.78, 4.88, 0.82], [3.29, 1.67, 9.56], [6.36, 7.37, 5.18], [0.8, 5.96, 3.39], [9.35, 7.39, 4.95], [3.32, 0.91, 6.79], [5.8, 4.99, 6.67], [10.13, 4.78, 8.66], [0.57, 2.24, 9.98]], "O": [[7.97, 1.74, 2.55], [10.28, 0.71, 3.84], [7.91, 9.16, 6.33], [5.78, 6.01, 1.46], [1.23, 9.58, 5.8], [3.46, 5.86, 6.98], [8.88, 7.04, 2.33], [4.29, 0.26, 2.09], [9.01, 3.32, 0.74], [9.83, 9.61, 8.21], [2.0, 2.66, 1.54]], "Si": [[0.29, 3.29, 1.1], [0.46, 5.94, 9.87], [5.86, 4.73, 0.25], [5.69, 8.87, 9.28], [3.82, 3.24, 8.98], [4.56, 6.36, 2.6], [9.41, 7.73, 0.86], [4.26, 0.88, 3.61], [2.01, 1.52, 0.34], [8.56, 5.66, 8.68], [1.65, 8.87, 1.53], [7.9, 7.61, 5.87], [6.42, 1.29, 8.81], [1.59, 5.93, 1.86], [3.47, 0.34, 8.43], [7.69, 2.45, 1.02], [9.92, 6.19, 6.12], [3.55, 4.15, 3.65], [4.61, 9.06, 1.66], [2.08, 5.62, 7.72], [0.57, 4.41, 4.09], [9.23, 1.93, 3.61], [10.13, 7.33, 3.48], [2.93, 9.98, 5.75], [1.06, 9.95, 4.2], [8.28, 9.71, 7.8], [3.05, 7.96, 9.53], [5.14, 8.62, 4.64], [8.83, 2.1, 6.84], [5.98, 5.62, 5.18], [7.5, 9.74, 0.28], [6.54, 4.01, 7.75], [0.56, 3.21, 8.5], [8.28, 3.97, 5.39]]}}, "density": {"method": "The volume that VASP's r²SCAN+rVV10 gave after the learned potential's quench.", "known_error": "It was 4% from the measured density (root mean square) in 45 oxide glasses and dense films.", "g_per_cm3": 2.94}, "thermal_conductivity": {"method": "Calculated by the harmonic theory of Allen and Feldman, in r²SCAN+rVV10 without spin, by our plane-wave PAW DFT code. That relaxed the cell's atoms again at its volume, to 0.003 eV/Å, and found its force constants by perturbation theory, at 500 eV and Γ. They were interpolated to 4×4×4 wavevectors, with the long-ranged forces of the Born charges. A mode's diffusivity sums its couplings to the others by the heat flux, and we gave that sum's delta function a Gaussian's standard deviation of 1.7 meV, which is four spacings of the lower half of the modes. The modes have Bose–Einstein statistics, and the structure is frozen at every temperature. Anharmonicity, the long free paths of sound waves, any electrons' heat and a film's interfaces are left out.", "known_error": "It usually reads low, and it failed its check on films. For about 55 bulk oxide glasses at room temperature, it gave a median 0.8 of the measured value, and 0.65 to 1.1 for eight in ten. About a quarter of those were measured as diffusivities, which we multiplied by our own heat capacities. For 19 oxide and nitride films the median was 0.8 too, but that range was 0.5 to 1.6, and it predicted the changes between one laboratory's films no better than assuming none. In–Zn and In–Ga–Zn oxides read 0.45 to 0.75, and no oxide of Hf or Zr could be checked. Other temperatures are nearly unchecked, and the cold values can be much lower still, as Si₃N₄'s was at 100 K.", "cautions": ["Some of these results are doubtful; see the notes after them."], "at_300_k_w_per_m_k": 1.32, "along_x_y_and_z_at_300_k_w_per_m_k": [1.32, 1.37, 1.27], "by_temperature_w_per_m_k": {"100 K": 0.497, "150 K": 0.795, "200 K": 1.02, "250 K": 1.19, "300 K": 1.32, "400 K": 1.49, "500 K": 1.59, "600 K": 1.65}, "notes_on_the_results": {"cautions": ["In this cell, halving or doubling the Gaussian changes the value at 100 K by 15%."]}}, "dielectric_response": {"method": "Perturbation theory in r²SCAN+rVV10 by our DFT code, on a shifted 2×2×2 mesh, with the ions' part from the harmonic modes at Γ. One soft mode can dominate that part in a cell.", "known_error": "These weren't themselves checked against measurements. In 356 oxide cells both constants were a median 2% above those of a method in VASP, whose static constant erred by about 25% against measured oxides. That one was 1.6 to 1.8 times too high for five of nine films with much La or Zr, and only 0.4 to 0.6 of the four highest measured constants, those of Nb₂O₅, SrTa₂O₆, LaLuO₃ and a bismuth borate.", "electronic_dielectric_constant": 3.74, "static_dielectric_constant": 8.63, "mean_born_charges_e": {"Mg": 2.07, "N": -2.4, "O": -2.01, "Si": 3.2}}, "run_times": ["r²SCAN+rVV10 relaxation, perturbation theory with a field and Allen–Feldman sums in our DFT code (98 atoms): 348 s on 16 vCPUs (AMD EPYC)."]}